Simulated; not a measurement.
{"step": "Co(tmeda)(C2H5)Cl* + H* → Co(tmeda)Cl* + C2H6*", "abbreviations": {"tmeda": "tetramethylethylenediamine, C6H16N2"}, "face": "Co(0001)", "about": "Part of a network of reactions for the thermal atomic layer deposition of Co on itself. The slab was cut from the crystal at rev-vdW-DF2's lattice (a = 2.478, c = 4.003 Å), and is 6.0 Å thick, with its lowest 50% of atoms held. It's a magnet in rev-vdW-DF2, with up to 1.7 μB on an atom, and the learned potentials that proposed its structures take no spin. In rev-vdW-DF2's tests of this slab with Cl, CO and an adatom, a finer k-mesh than the energies' moved an energy of adsorption by up to 0.02 eV (1.2%), a wider cell (where the site was the same) by 0.01 eV (0.7%), and more held layers by 0.02 eV (0.9%), where the percentages are of those energies' mean size. r²SCAN+rVV10 makes the clean slab a stronger magnet than rev-vdW-DF2 does (1.80 μB an atom against 1.67), and can stand apart on it: counted from CH₄ and H₂, it puts a C atom 0.67 eV higher, against at most 0.13 on the pure metals without spin.", "method": "Plane-wave PAW DFT in our DFT code. rev-vdW-DF2 made the structures and vibrations, from starts that learned potentials proposed, and r²SCAN+rVV10, optB88-vdW and RPBE are single points on those structures. optB88-vdW is close kin to rev-vdW-DF2, so their agreement shows little, and RPBE has no dispersion, so it binds large fragments too weakly. A star marks what is adsorbed. Each fragment is alone in its cell on a clean face, where a film that grows is crowded and rough. Energies are electronic, with no zero-point energy unless they say so. The slab is Co100, with its lowest 50 atoms held, in a cell of 1.33 nm² by 25 Å, with a dipole correction. Its k-mesh is 2×2 shifted for structures and 2×2 shifted for energies, which are extrapolated from a Gaussian smearing of 0.2 eV. Each energy had a search for lower electronic states. rev-vdW-DF2's also tested for a magnet, and the other methods have spin only where it found one. Wavenumbers are with the slab held still, so by the reduced mass the stretch of a bond to one of its atoms is too low, by up to about half where that atom is much the lighter. Reactants and products are each at their lowest found, and apart, from runs that aren't among those timed here. Atoms count as bonded within 1.22 times the sum of their covalent radii plus 0.1 Å, and hollows of different stacking aren't told apart.", "search": "The learned potential PET-MAD began 18 scans and 40 guesses with the bonds half made, and refined the lowest, which it also tried at 24 other places. Another learned potential climbed from 32 copies of the lowest tops. A second search began from a low pose of Co(tmeda)(C2H5)Cl* that DFT had relaxed. DFT tried 3 of the lowest paths, and a lower one may exist. Moves between sites and conformers are taken to be faster than the step. One calculator jumped between all these structures, which is the likely cause of any warning on its trajectory's energy.", "known_errors": ["Against 15 barriers of small molecules on Ru, Rh, Ir and NiAl, derived from measurements (three are those of functionals that match molecular beams, one of them RPBE), the mean absolute error was 0.41 eV (46% of the mean size) in rev-vdW-DF2, 0.50 (55%) in r²SCAN+rVV10, 0.35 (39%) in optB88-vdW and 0.16 (18%) in RPBE. On average rev-vdW-DF2 put the 7 from the gas 0.56 eV (77%) too low, the 5 splittings on the surface 0.29 eV (31%) too low and the 3 recombinations 0.28 eV (22%) too high. In rev-vdW-DF2, 29 differences between them of over 0.2 eV (0.87 on average) were 58% off, and 86% had the right sign. So rev-vdW-DF2 missed our pass mark (0.2 eV and 25%, with differences under 50% off and 85% right in sign). RPBE met it. Trends between faces are barely tested. No measured case had a halogen, a precursor or a large ligand, or was on Mo or a silicide.", "In all 26 whole reactions that were checked against tabulated enthalpies (of metal halides, carbonyls and RuO₄), all four methods put the way from the gaseous precursor to the film too far uphill, by a mean 1.6 to 1.9 eV a molecule (47% to 57% of the mean size). Their spread doesn't show this error, and how it's shared among the steps is unknown.", "A random 162 steps were searched again on PET-MAD alone, about three times as hard and from another seed. In rev-vdW-DF2 its top was over 0.1 eV lower (about 14% of a typical barrier) in 24, and that much higher in 11. Only 10 of the lower ones were converged saddles that lead to the products, and those were at most 0.5 eV lower.", "As a test of the program alone, VASP made r²SCAN+rVV10 single points on the same structures for 1099 steps of smaller fragments without spin. Its barriers differed from our DFT code's by a mean 0.004 eV (0.6% of their mean size), and by at most 0.03."], "outcome": "The top is a saddle that was converged on DFT's forces, with a negative curvature along its mode. DFT relaxations from its two sides gave the structures before and after it. Those could stop at 0.05 eV/Å, so either may be a shelf and no true minimum.", "top_above_the_reactants_eV": {"rev-vdW-DF2": 1.24, "r²SCAN+rVV10": 1.59, "optB88-vdW": 1.18, "RPBE": 0.93, "range": "0.66 eV, 53% of their mean size (0.41 eV without RPBE)"}, "reaction_energy_eV": {"rev-vdW-DF2": -0.76, "r²SCAN+rVV10": -0.6, "optB88-vdW": -0.87, "RPBE": -1.51, "range": "0.91 eV, 97% of their mean size (0.27 eV without RPBE)", "signs": "agree"}, "rates": {"about": "By transition-state theory, at kT/h over the highest in free energy of the top and the two sides, with no tunnelling, diffusion or count of equivalent paths. Where two fragments meet, a constant is per site, and is to be multiplied by both coverages. The adsorbate's atoms vibrate harmonically on a rigid slab, with imaginary modes and those under 50 cm⁻¹ raised to that, which understates the entropy of what is loosely bound.", "°C": [200, 300, 400], "forward": {"rev-vdW-DF2_zero_point_change_to_the_top_eV": 0.08, "rev-vdW-DF2_prefactor_over_the_top_at_300_°C_per_s": "2.3e+12", "log10_rate_constant_per_s": {"rev-vdW-DF2": [-1.7, 0.7, 2.5], "r²SCAN+rVV10": [-5.4, -2.3, -0.2], "optB88-vdW": [-1.1, 1.3, 2.9], "RPBE": [1.6, 3.5, 4.8], "range": [7.0, 5.8, 5.0], "range_without_RPBE": [4.3, 3.6, 3.1]}}, "backward": {"rev-vdW-DF2_zero_point_change_to_the_top_eV": -0.09, "rev-vdW-DF2_prefactor_over_the_top_at_300_°C_per_s": "2.3e+10", "log10_rate_constant_per_s": {"rev-vdW-DF2": [-9.9, -6.4, -4.0], "r²SCAN+rVV10": [-12.0, -8.1, -5.4], "optB88-vdW": [-10.5, -6.9, -4.4], "RPBE": [-14.6, -10.3, -7.3], "range": [4.7, 3.9, 3.3], "range_without_RPBE": [2.1, 1.7, 1.4]}}}, "in_rev-vdW-DF2": {"apart": {"Co(tmeda)(C2H5)Cl*": "Co to 3 Co; C to 1 Co; Cl to 2 Co", "H*": "H to 3 Co", "Co(tmeda)Cl*": "Co to 3 Co; Cl to 1 Co", "C2H6*": "no bond to the slab"}, "along_the_path": {"before": {"eV_against_the_top_on_the_structures_mesh": -0.36, "parting_Co1–C2_Å": 1.98, "forming_C2–H34_Å": 2.3, "bonded": "Co to 1 Co; Cl to 2 Co; H to 1 Co"}, "top": {"eV_against_the_top_on_the_structures_mesh": 0.0, "parting_Co1–C2_Å": 2.04, "forming_C2–H34_Å": 1.46, "bonded": "Cl to 2 Co"}, "after": {"eV_against_the_top_on_the_structures_mesh": -2.13, "parting_Co1–C2_Å": 6.05, "forming_C2–H34_Å": 1.1, "bonded": "Co to 3 Co; Cl to 3 Co"}}, "at_the_top": {"bonds_to_the_slab_Å": {"Cl33–Co(s)": [2.4, 2.42]}, "own_bonds_Å": {"Co1–C2": 2.04, "C2–C5": 1.51, "Co1–N13": 2.15, "C9–N13": 1.48, "N13–C14": 1.48, "N13–C18": 1.5, "C18–C21": 1.51, "Co1–N24": 2.06, "C21–N24": 1.49, "N24–C25": 1.48, "N24–C29": 1.49, "Co1–Cl33": 2.22, "Co1–H34": 1.56}, "bader_charge_e": 0.1, "bader_charges_e": {"Co1": 0.65, "C2": -0.11, "C5": 0.02, "C9": 0.27, "N13": -0.93, "C14": 0.3, "C18": 0.29, "C21": 0.28, "N24": -0.92, "C25": 0.27, "C29": 0.29, "Cl33": -0.54}, "work_function_eV": {"clean": 5.22, "with_it": 2.95}, "d_band_centre_of_the_bonded_atoms_when_clean_eV": -1.39, "moment_of_the_cell_μB": {"clean": 165.6, "with_it": 165.12}, "largest_move_of_a_slab_atom_Å": 0.11, "wavenumbers_cm-1": "678i 40 42 56 64 82 84 101 111 152 163 169 182 187 205 210 228 238 252 264 282 291 302 310 330 354 366 404 425 426 456 480 490 583 680 760 781 789 875 913 938 963 982 988 992 1022 1045 1049 1072 1075 1096 1137 1142 1160 1179 1212 1215 1235 1256 1269 1330 1333 1355 1372 1373 1381 1399 1402 1406 1414 1415 1418 1424 1425 1428 1441 1444 1450 1454 1470 1651 2778 2830 2850 2868 2880 2899 2918 2922 2924 2930 2938 2955 2960 2996 2997 3025 3026 3028 3029 3044 3066", "structure_Å": "Co1 0.00 0.00 2.85; C2 1.53 -1.23 3.40; H3 1.00 -1.15 4.37; H4 2.50 -0.73 3.48; C5 1.72 -2.69 3.07; H6 2.36 -3.17 3.84; H7 2.28 -2.83 2.12; H8 0.78 -3.26 3.00; C9 -2.92 1.05 3.05; H10 -3.23 0.12 2.57; H11 -2.71 1.81 2.28; H12 -3.75 1.42 3.69; N13 -1.70 0.83 3.87; C14 -2.05 -0.12 4.95; H15 -2.85 0.30 5.59; H16 -2.41 -1.05 4.49; H17 -1.17 -0.35 5.56; C18 -1.28 2.15 4.44; H19 -2.10 2.89 4.35; H20 -1.09 2.03 5.52; C21 -0.06 2.65 3.72; H22 0.34 3.57 4.19; H23 -0.29 2.88 2.66; N24 0.99 1.58 3.73; C25 2.18 2.09 3.02; H26 2.92 1.29 2.88; H27 2.64 2.93 3.57; H28 1.87 2.48 2.03; C29 1.41 1.31 5.12; H30 1.66 2.26 5.63; H31 2.31 0.68 5.11; H32 0.63 0.79 5.69; Cl33 -1.26 -1.66 2.10; H34 1.22 -0.62 2.10; Co(s) -0.49 -2.68 0.04; Co(s) -1.73 -0.51 0.05"}}, "notes": ["Whatever has over nine atoms other than H is in a wider cell than the rest. Each energy is taken against its own cell's clean slab.", "Past the top further bonds part, to give Co(tmeda)* + C2H6* + Cl*, so the path doesn't end at the equation's products, and any backward rate follows only from detailed balance."], "doubts": ["Some of these results are doubtful; see the notes after them."], "notes_on_the_results": {"doubts": ["Co(tmeda)Cl* has a pose 0.29 eV lower in rev-vdW-DF2 that counts as broken, though its Co–Cl distance is only 2.90 Å, so its energy depends on where a bond is taken to end.", "The top changes the cell's moment by -0.5 μB in rev-vdW-DF2, but by +2.1 in r²SCAN+rVV10, so their magnetic states may differ."]}, "run_times": ["a search for a fragment's poses with the learned potential PET-MAD (133 atoms): 2,623 s on 16 vCPUs (Intel Xeon).", "a search for a step's saddles with the learned potential PET-MAD, 2 runs (134 atoms): 4,651 to 5,280 s each on 16 vCPUs (AMD EPYC, Intel Xeon).", "rev-vdW-DF2 search for a saddle and its ends in our DFT code, with the learned potential PET-MAD choosing the steps, 4 runs (134 atoms): 4,837 to 31,785 s each on 16 vCPUs (AMD EPYC, Intel Xeon).", "rev-vdW-DF2 relaxation of a slab in our DFT code (100 atoms): 225 s on 16 vCPUs (AMD EPYC).", "rev-vdW-DF2 single point on a slab in our DFT code, with a search for lower electronic states, 3 runs (100 to 134 atoms): 434 to 685 s each on 16 vCPUs (AMD EPYC, Intel Xeon).", "r²SCAN+rVV10 single point on a slab in our DFT code, with a search for lower electronic states, 2 runs (100 to 134 atoms): 836 to 1,328 s each on 16 vCPUs (Intel Xeon).", "optB88-vdW single point on a slab in our DFT code, with a search for lower electronic states, 2 runs (100 to 134 atoms): 289 to 1,393 s each on 16 vCPUs (AMD EPYC, Intel Xeon).", "RPBE single point on a slab in our DFT code, with a search for lower electronic states, 2 runs (100 to 134 atoms): 297 to 454 s each on 16 vCPUs (AMD EPYC).", "searches for saddles and their ends with a learned potential, and not DFT (134 atoms): 32 s on one shared H100.", "rev-vdW-DF2 relaxation of a held top in our DFT code, with the learned potential PET-MAD choosing the steps, 3 runs (134 atoms): 448 to 802 s each on 16 vCPUs (AMD EPYC, Intel Xeon).", "rev-vdW-DF2 force constants of an adsorbate by finite differences in our DFT code, 6 runs (134 atoms): 2,083 to 3,487 s each on 16 vCPUs (AMD EPYC, Intel Xeon)."]}